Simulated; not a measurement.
{"formula": "C3H4N4O2", "space_group": "P2_1/c", "property": "orbital make-up of the electronic states", "method": {"name": "r²SCAN+rVV10, with Löwdin's projections of the states", "program": "our DFT code", "known_error": "In our tests on 61 crystals, our DFT code and VASP agreed within 0.05 eV on a centre and 1 point on a share nine times in ten, but another choice of orbitals often changes a share by 10 to 60% of itself, and typically moves a centre by 0.1 eV, or by 0.3 for an early metal's d and 0.7 for a metal's p."}, "notes": ["Our DFT code projects the states on free atoms' orbitals, made orthogonal by Löwdin's method, and our own script averages over energy, so counts and shares are approximate.", "A shell's centre is the mean energy of the middle 80% of its filled states, over all its element's atoms, and its marks are the means around their 10% and 90% points. Its count includes its share of the bonds, so a formally empty shell has one too.", "Energies are from the valence-band top, and states are counted down to −12 eV. A shell may have gaps between its marks, so its centre is a mean and needn't be a level. Weight in a distant band can pull a mark far out, and the centre too.", "The shares of the highest filled and the lowest empty state are means over any states that are degenerate with them. Those within 0.3 eV can differ, since a flatter band nearby can outweigh that state.", "The rest of the states lies in shells that aren't named, such as most elements' outer s, or in no orbital, as between the atoms.", "The remaining notes are on the crystal's structure and ground state.", "In a crystal of molecules, the gap in r²SCAN+rVV10 was typically 35 to 45% narrower than by G₀W₀ in our tests."], "caution": "Some of these results are doubtful; see the notes after them.", "values": {"filled_shells": {"C 2p": {"electrons_per_atom": 2.4, "centre_eV": -5.06, "lower_mark_eV": -9.4, "upper_mark_eV": -1.4}, "H 1s": {"electrons_per_atom": 0.5, "centre_eV": -5.91, "lower_mark_eV": -10.0, "upper_mark_eV": -2.3}, "O 2p": {"electrons_per_atom": 4.7, "centre_eV": -3.08, "lower_mark_eV": -7.5, "upper_mark_eV": -0.1}, "N 2p": {"electrons_per_atom": 3.3, "centre_eV": -4.29, "lower_mark_eV": -10.4, "upper_mark_eV": -1.0}}, "shares_within_0.3_eV_of_the_valence_band_top_percent": {"O 2p": 83, "C 2p": 9, "N 2p": 4, "H 1s": 1, "the rest": 3}, "shares_within_0.3_eV_of_the_conduction_band_bottom_percent": {"N 2p": 90, "C 2p": 5, "H 1s": 1, "O 2p": 1, "the rest": 4}, "shares_of_the_highest_filled_state_percent": {"O 2p": 84, "C 2p": 8, "N 2p": 4, "H 1s": 1, "the rest": 2}, "shares_of_the_lowest_empty_state_percent": {"N 2p": 91, "C 2p": 4, "H 1s": 1, "the rest": 4}}, "structure": {"cell": {"a": 7.06, "b": 7.139, "c": 9.953, "beta": 102.38}, "sites": [["C", "4e", 0.0447, 0.1156, 0.1968], ["C", "4e", 0.1654, 0.0925, 0.3403], ["C", "4e", 0.3552, 0.1886, 0.3647], ["H", "4e", 0.0844, 0.1445, 0.4147], ["H", "4e", 0.1871, 0.5575, 0.8605], ["H", "4e", 0.2119, 0.5805, 0.4067], ["H", "4e", 0.4168, 0.2437, 0.1641], ["O", "4e", 0.0989, 0.1929, 0.1031], ["O", "4e", 0.1305, 0.5432, 0.3145], ["N", "4e", 0.3801, 0.6801, 0.5362], ["N", "4e", 0.3826, 0.6717, 0.6659], ["N", "4e", 0.4528, 0.2461, 0.2709], ["N", "4e", 0.4603, 0.2341, 0.4874]], "relaxed_in": "r²SCAN+rVV10", "starting_structure": "a measured one from the Crystallography Open Database"}, "ground_state": {"method": "r²SCAN+rVV10", "program": "our DFT code", "energy_above_hull_meV_per_atom": 247, "magnetic_order": "none"}, "notes_on_the_results": {"notes": ["What a shell has below the lowest energy that is counted, as in the 2s bands of N, O and F, is left out, so its count can be short. That limit may run through a band here, so the marks and centres of N 2p may depend on it.", "The remaining notes are on the crystal's structure and ground state.", "Its volume ends 5% smaller than in the measured structure from which it began. The calculation leaves out thermal and zero-point expansion."]}, "run_times": {"this_property": ["Our DFT code, r²SCAN+rVV10 single point with density of states (52 atoms, 48 k-points, 384-point k-mesh for the density of states): 54 s on 16 vCPUs (AMD EPYC)."]}}